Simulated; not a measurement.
{"formula": "Li4Ni3Sb(PO4)4", "space_group": "Pm", "property": "magnetic ground state among collinear orders", "method": {"name": "r²SCAN+U (U = 2.4 eV on Ni)", "program": "dft", "known_error": "On oxides and halides with a U in our tests, it told rightly whether a magnet has a net moment or is an antiferromagnet in 158 of 184, missed measured ordered moments by 0.3 μB on average, and gave an order to 10 of 11 that really have none. Its competing phases and elements may have used any of our builds. Put on one zero, their energies agreed within 0.13 meV per atom in nine of ten, but about one magnetic run in fifty ended in another state."}, "notes": ["The moments are spins alone, and a site's is that within a sphere whose radius is about 0.4 of its atom's shortest bond.", "A label such as Ni1 counts that element's sites, in the structure's order.", "The values with spin–orbit coupling rest on a further run, with no atom moved and the spins started along c. All the others leave it out.", "In our tests on oxides of divalent Mn or Ni, the gap in r²SCAN with a U was mostly too narrow, by up to 1.8 eV."], "caution": "Some of these results are doubtful; see the notes after them.", "values": {"magnetic_order": "ferrimagnetic", "kind_of_order_is_decided_in_this_method": false, "net_moment_μB_per_formula_unit": 1.0, "magnetisation_T": 0.039, "site_moments_μB": {"Ni1": 1.7, "Ni2": 0.95, "Ni3": -1.73}, "with_spin_orbit": {"sizes_of_spin_moments_μB": {"Ni": {"from": 0.95, "to": 1.73}}, "net_spin_moment_μB_per_formula_unit": 1.0}, "without_it_on_the_same_k_points": {"sizes_of_spin_moments_μB": {"Ni": {"from": 0.95, "to": 1.73}}, "net_spin_moment_μB_per_formula_unit": 1.0}, "list_of_orders": [{"order": "spins opposed in all of the Ni1–Ni3 pairs at 3.92 Å, all at 3.94 Å, none of the Ni1–Ni1 pairs at 4.71 Å and all of the Ni1–Ni2 pairs at 5.61 Å", "energy_meV_per_magnetic_atom": -5.3}, {"order": "the ground state's order (spins opposed in all of the Ni1–Ni3 pairs at 3.92 Å, all at 3.94 Å, none of the Ni1–Ni1 pairs at 4.71 Å and none of the Ni1–Ni2 pairs at 5.61 Å)", "energy_meV_per_magnetic_atom": -5.2}, {"order": "spins opposed in half of the Ni1–Ni3 pairs at 3.92 Å, half at 3.94 Å, none of the Ni1–Ni1 pairs at 4.71 Å and all of the Ni1–Ni2 pairs at 5.61 Å", "energy_meV_per_magnetic_atom": -3.9}, {"order": "parallel spins", "energy_meV_per_magnetic_atom": 0}]}, "structure": {"cell": {"a": 4.708, "b": 6.211, "c": 10.293, "beta": 92.47}, "sites": [["Li", "2c", 0, 0.2301, 0], ["Li", "2c", 0.4752, 0.249, 0.5262], ["Ni", "1a", 0.5171, 0, 0.7834], ["Ni", "1a", 0.9127, 0, 0.3056], ["Ni", "1b", 0.0167, 0.5, 0.7363], ["Sb", "1b", 0.4663, 0.5, 0.2252], ["P", "1a", 0.0666, 0, 0.6128], ["P", "1a", 0.4309, 0, 0.0825], ["P", "1b", 0.5904, 0.5, 0.9102], ["P", "1b", 0.9132, 0.5, 0.4339], ["O", "1a", 0.1738, 0, 0.4747], ["O", "1a", 0.2982, 0, 0.9422], ["O", "1a", 0.7542, 0, 0.0924], ["O", "1a", 0.7413, 0, 0.6177], ["O", "1b", 0.234, 0.5, 0.4515], ["O", "1b", 0.2674, 0.5, 0.9069], ["O", "1b", 0.7188, 0.5, 0.0549], ["O", "1b", 0.7746, 0.5, 0.5672], ["O", "2c", 0.2069, 0.1992, 0.684], ["O", "2c", 0.2998, 0.1991, 0.1462], ["O", "2c", 0.7247, 0.3015, 0.8446], ["O", "2c", 0.7885, 0.308, 0.3507]], "relaxed_in": "r²SCAN+U (U = 2.4 eV on Ni)", "starting_structure": "a calculated one from the Alexandria database"}, "ground_state": {"method": "r²SCAN+U", "program": "dft", "energy_above_hull_meV_per_atom": 113}, "notes_on_the_results": {"notes": ["By their coarse meshes of k-points, the list's energies can be several meV off.", "The magnetic order is undecided, since the lowest states are too close to rank with confidence. One of them has opposed spins and no net moment, and the values are for another. Spins are opposed in all of the Ni1–Ni3 pairs at 3.92 Å and in all at 3.94 Å.", "This is the lowest state found from 31 collinear starts. The list's distances and energies, per Ni, are from rougher runs with fewer k-points, on the structure relaxed from parallel spins. With the full k-points, and relaxed only where that promised a gain, this state lies 5.2 meV per Ni below parallel spins. Relaxing this order promised next to no gain, so its structure is the one to which the parallel start relaxed. The list leaves out further states, from −3.8 up.", "The electrons with a U may settle in several states, and this is the lowest that a search found in this cell."]}}